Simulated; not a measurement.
{"formula": "Mg2InSbN4", "space_group": "Pmn2_1", "property": "quasiparticle band gap", "method": {"name": "G₀W₀ from r²SCAN, without phonons or spin–orbit coupling, but for the values that name the coupling", "program": "dft", "known_error": "In our tests on 16 semiconductors with heavy atoms, none an oxide, G₀W₀ from r²SCAN missed the measured band gap by 0.2 eV on average without spin–orbit coupling, and by 0.13 with it."}, "notes": ["For the gap with spin–orbit coupling, each band edge is moved as the coupling moves it in r²SCAN.", "Excitons absorb light below this gap: by some tens of meV in a covalent semiconductor, by up to several tenths of an eV in an oxide, and by 1 to 4 eV where molecular ions or separate groups, such as NO₂⁻ or VO₄³⁻, hold them.", "The DFT code gives the quasiparticle levels, and our own scripts extrapolate them in plane waves and k-points and interpolate them onto a denser mesh of k-points."], "structure": {"cell": {"a": 6.831, "b": 5.943, "c": 5.486}, "sites": [["Mg", "4b", 0.2492, 0.167, 0], ["In", "2a", 0, 0.3351, 0.4989], ["Sb", "2a", 0, 0.6701, 0.9952], ["N", "2a", 0, 0.349, 0.1022], ["N", "2a", 0, 0.6779, 0.632], ["N", "4b", 0.2355, 0.8337, 0.1177]], "relaxed_in": "r²SCAN", "starting_structure": "a calculated one from the Alexandria database"}, "values": {"band_gap_eV": 2.52, "gap_type": "direct", "valence_top_at": "Γ", "conduction_bottom_at": "Γ", "least_direct_gap_eV": 2.52, "numerical_error_eV": 0.08, "quasiparticle_weight_at_valence_top": 0.75, "quasiparticle_weight_at_conduction_bottom": 0.8, "gap_between_the_same_states_in_r²SCAN_eV": 1.54, "gap_between_the_same_states_with_bare_exchange_eV": 8.4, "band_gap_with_spin_orbit_eV": 2.52, "least_direct_gap_with_spin_orbit_eV": 2.52}, "ground_state": {"method": "r²SCAN", "program": "dft", "energy_above_hull_meV_per_atom": 7, "band_gap_eV": 1.54, "band_gap_with_spin_orbit_eV": 1.54, "magnetic_order": "none"}, "notes_on_the_results": {"notes": ["On 32 k-points, with the screening and the empty bands cut off at 100 eV, G₀W₀'s gap is an unconverged 2.22 eV. Extrapolating the mesh, from 16 and 32 points, changes that by +0.06 eV. Extrapolating the basis, by runs with harder PAW files and cutoffs of up to 260 eV on a coarser mesh, and by a remainder that is fitted to higher cutoffs in small cells, changes it by +0.24 eV. The numerical error is about ±0.08 eV, mostly from the basis.", "Spin–orbit coupling changes r²SCAN's gap by under 0.02 eV."]}, "run_times": {"this_property": ["G₀W₀@r²SCAN quasiparticle energies with their ground state, 5 runs (16 atoms): from 15 s (2 k-points, 574 bands, 100 eV screening cutoff) to 83 s (16 k-points, 574 bands, 100 eV screening cutoff) on 4 vCPUs (AMD EPYC), summing to 3.9 min.", "G₀W₀@r²SCAN quasiparticle energies with their ground state (16 atoms, 32 k-points, 574 bands, 100 eV screening cutoff): 39 s on 16 vCPUs (AMD EPYC).", "r²SCAN single point with band energies, 2 runs (16 atoms, 48 k-points): 13 s (bands at 1 k-point) and 19 s (bands at 7 k-points) on 4 vCPUs (AMD EPYC).", "r²SCAN+SOC single point with band energies (16 atoms, 48 k-points, with a search for the band edges over many further k-points): 19 s on 16 vCPUs (AMD EPYC).", "Together these used 33 vCPU-minutes."]}}